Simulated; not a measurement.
{"series": "dissociative adsorption, as the site's atoms change (reaction: SnCl₄(g) → SnCl₃* + Cl*; crystal: Si; face: (001)-2×1; cover of the other sites: H; site: neighbouring atoms of two dimers in one row)", "what_changes": "the site's atoms", "about": "These values are gathered from the members' own records, and the series may have further members that aren't given here. A pair of members is compared in the methods that have both. The methods disagree on it if two put it in opposite orders, each by more than any stated margin, and it's otherwise too close to tell if one is within that margin. Signs are counted likewise. A percentage is null where the mean size is within the margin. Agreement between methods doesn't show that they're right.", "quantities": [{"quantity": "the largest rise on the whole way from the reactants to the products, any desorption included, in eV", "methods_and_checks": ["Plane-wave PAW DFT on slabs in the DFT code, with no zero-point terms. A learned potential proposed the structures, r²SCAN+rVV10 converged them, and any other method is a single point on those. This sort of step missed our check against measurements. Against 3 measured activation energies of hydrides' and HCl's sticking on Si(001) and Ge(001), with zero-point terms added and the lowest of our mechanisms for each, r²SCAN+rVV10 was off by 0.33 eV on average (98% of their mean size), and too low in each. On the same structures the error was 0.26 eV (77%) in HSE06-D3(BJ), 0.21 eV (62%) in rev-vdW-DF2, 0.19 eV (57%) in RPBE. An apparent activation energy of sticking is only a rough measure of the saddle's energy from the gas. RPBE has no dispersion term, so can put a state that dispersion binds, as it does a large adsorbed molecule, far too high. The methods' agreement is therefore also counted without it."], "members": [{"member": "at neighbouring atoms of two dimers in one row (bare Ge and bare Ge)", "note": "No saddle was found.", "r²SCAN+rVV10": 0.0}, {"member": "at neighbouring atoms of two dimers in one row (bare Si and bare Ge)", "note": "A path with no barrier was found. The rise from the adsorbed complex is unknown."}, {"member": "at neighbouring atoms of two dimers in one row (bare Si and bare Si)", "note": "No saddle was found.", "r²SCAN+rVV10": 0.0}]}, {"quantity": "the reaction energy, in eV", "methods_and_checks": ["Plane-wave PAW DFT on slabs in the DFT code, with no zero-point terms. A learned potential proposed the structures, r²SCAN+rVV10 converged them, and any other method is a single point on those. This sort of step missed our check against measurements. Against 3 measured activation energies of hydrides' and HCl's sticking on Si(001) and Ge(001), with zero-point terms added and the lowest of our mechanisms for each, r²SCAN+rVV10 was off by 0.33 eV on average (98% of their mean size), and too low in each. On the same structures the error was 0.26 eV (77%) in HSE06-D3(BJ), 0.21 eV (62%) in rev-vdW-DF2, 0.19 eV (57%) in RPBE. An apparent activation energy of sticking is only a rough measure of the saddle's energy from the gas. RPBE has no dispersion term, so can put a state that dispersion binds, as it does a large adsorbed molecule, far too high. The methods' agreement is therefore also counted without it."], "members": [{"member": "at neighbouring atoms of two dimers in one row (bare Ge and bare Ge)", "r²SCAN+rVV10": -2.78, "HSE06-D3(BJ)": -3.09, "rev-vdW-DF2": -2.74, "RPBE": -1.78}, {"member": "at neighbouring atoms of two dimers in one row (bare Si and bare Ge)", "r²SCAN+rVV10": -3.27, "HSE06-D3(BJ)": -3.56, "rev-vdW-DF2": -3.26, "RPBE": -2.28}, {"member": "at neighbouring atoms of two dimers in one row (bare Si and bare Si)", "r²SCAN+rVV10": -3.38, "HSE06-D3(BJ)": -3.67, "rev-vdW-DF2": -3.41, "RPBE": -2.42, "ωB97M-V": -3.82}], "agreement": {"margin": 0.03, "all methods but RPBE": {"on_each_member's_sign": {"agree": 3, "disagree": 0}, "on_each_pair's_order": {"agree": 3, "disagree": 0}}, "all methods": {"on_each_member's_sign": {"agree": 3, "disagree": 0}, "on_each_pair's_order": {"agree": 3, "disagree": 0}}, "HSE06-D3(BJ) against r²SCAN+rVV10": {"on_each_member's_sign": {"agree": 3, "disagree": 0}, "on_each_pair's_order": {"agree": 3, "disagree": 0}, "mean_difference": -0.297, "mean_absolute_difference_as_percent_of_the_mean_size": 9.4, "mean_absolute_difference_in_changes_between_members_as_percent_of_their_mean_size": 3.3}, "rev-vdW-DF2 against r²SCAN+rVV10": {"on_each_member's_sign": {"agree": 3, "disagree": 0}, "on_each_pair's_order": {"agree": 3, "disagree": 0}, "mean_difference": 0.00667, "mean_absolute_difference_as_percent_of_the_mean_size": 0.8, "mean_absolute_difference_in_changes_between_members_as_percent_of_their_mean_size": 11.7}, "RPBE against r²SCAN+rVV10": {"on_each_member's_sign": {"agree": 3, "disagree": 0}, "on_each_pair's_order": {"agree": 3, "disagree": 0}, "mean_difference": 0.983, "mean_absolute_difference_as_percent_of_the_mean_size": 31.3, "mean_absolute_difference_in_changes_between_members_as_percent_of_their_mean_size": 6.7}}}]}